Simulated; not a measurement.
{"formula": "TlNiCrCl6", "space_group": "P312", "property": "relaxed structure and formation energy", "method": {"name": "r²SCAN+U+rVV10 (U = 2.4 eV on Ni and 1 eV on Cr)", "program": "our DFT code", "known_error": "On oxides and halides with a U in our tests, it missed measured formation enthalpies by 0.03 eV per atom and volumes by 2% on average. Its competing phases and elements may have used any of our builds. Put on one zero, their energies agreed within 0.13 meV per atom in nine of ten, but about one magnetic run in fifty ended in another state."}, "notes": ["A learned potential took the relaxation's first steps, and DFT finished it. No distortion of lower symmetry was looked for, except any that an order of spins or orbitals brings, so the crystal may be unstable against one.", "The values with spin–orbit coupling rest on a further run, with no atom moved and the spins started along c. All the others leave it out. In our tests on six compounds, our DFT code and VASP differed by 0.01 eV per atom on average in the coupling's effect on the formation energy.", "The hull is built from a list of measured and predicted phases of these elements, in the same method. Most of those were relaxed by a learned potential and then loosely by DFT, which in a few left the potential's cell as it was.", "The energies of the metals with a U, and of O₂, F₂ and Cl₂, each have a shift that is fitted to measured formation enthalpies.", "The formation energy is relative to hcp Tl, Ni's fitted energy, Cr's fitted energy and Cl₂'s fitted energy.", "Our list of phases has no other structure of this formula, so none was compared.", "Its gap is called direct or indirect in the zone of the magnetic cell, which is twice as large as the crystal's primitive cell and folds its bands.", "In our tests on five chlorides and bromides, the gap in r²SCAN with a U was up to 1.5 eV too narrow.", "r²SCAN+U+rVV10 can choose the wrong magnetic order, or give one to a crystal that really has none."], "caution": "Some of these results are doubtful; see the notes after them.", "values": {"formation_energy_eV_per_atom": -1.217, "energy_above_hull_meV_per_atom": 42, "band_gap_eV": 2.49, "gap_is_direct": true, "least_direct_gap_eV": 2.49, "density_g_per_cm3": 3.78, "volume_Å3_per_atom": 25.79, "magnetic_order": "antiferromagnetic", "kind_of_order_is_decided_in_this_method": false, "net_moment_μB_per_formula_unit": 0.0, "formation_energy_with_spin_orbit_eV_per_atom": -1.196, "band_gap_with_spin_orbit_eV": 2.45, "dimensions_of_bonding": 3, "is_polar": false, "nearest_neighbours_Å": {"Cr–Cl": 2.36, "Ni–Cl": 2.4, "Tl–Cl": 3.14}, "neighbours": {"Tl": "6 Cl at 3.14 Å [TlCl₆ octahedron, angles 76 to 104°]", "Ni": "6 Cl at 2.40 Å [NiCl₆ octahedron, angles 83 to 95°]", "Cr": "6 Cl at 2.36 Å [CrCl₆ octahedron, angles 85 to 95°]", "Cl": "1 Cr at 2.36 Å, 1 Ni at 2.40 Å (Cr–Cl–Ni 96°) and 1 Tl at 3.14 Å"}, "shortest_distances_of_other_pairs_Å": {"Ni–Cr": 3.55}, "lowest_mixture_of_other_formulas": [{"formula": "Tl3Cr2Cl9", "space_group": "P6_3/mmc", "share_of_atoms": 0.518, "formation_energy_eV_per_atom": -1.353, "structure_is_from": "Alexandria"}, {"formula": "NiCl2", "space_group": "R-3m", "share_of_atoms": 0.333, "formation_energy_eV_per_atom": -1.039, "structure_is_from": "the Materials Project"}, {"formula": "CrCl3", "space_group": "R-3", "share_of_atoms": 0.148, "formation_energy_eV_per_atom": -1.428, "structure_is_from": "the Materials Project"}], "energy_above_that_mixture_meV_per_atom": 42}, "structure": {"cell": {"a": 6.148, "c": 7.093}, "sites": [["Tl", "1a", 0, 0, 0], ["Ni", "1d", "1/3", "2/3", 0.5], ["Cr", "1f", "2/3", "1/3", 0.5], ["Cl", "6l", 0.3675, 0.0059, 0.3099]], "relaxed_in": "r²SCAN+U+rVV10 (U = 2.4 eV on Ni and 1 eV on Cr)", "before_relaxation": {"source": "a calculated one from the Alexandria database", "space_group": "P312", "cell": {"a": 6.214, "c": 7.209}, "sites": [["Tl", "1a", 0, 0, 0], ["Ni", "1d", "1/3", "2/3", 0.5], ["Cr", "1f", "2/3", "1/3", 0.5], ["Cl", "6l", 0.3715, 0.0054, 0.3139]]}}, "notes_on_the_results": {"notes": ["Through its 6 Cl, Tl shares corners with 6 Ni and 6 Cr. Through its 6 Cl, Ni shares edges with 3 Cr, and corners with 6 Tl. Through its 6 Cl, Cr shares edges with 3 Ni, and corners with 6 Tl.", "The magnetic order is undecided, since the lowest states are too close to rank with confidence.", "The gap depends on the order: in r²SCAN+U+rVV10 and on the same k-points, another state, with a net moment of 1.0 μB per formula unit, has a gap that is 0.16 eV narrower.", "Occupations of the d shells' natural orbitals, out of 1 for each spin, with U = 1 eV on Cr and 2.4 eV on Ni: Ni, majority 1.00 × 5 and minority 1.00 × 3, 0.17 × 2; Cr, majority 0.98 × 3, 0.38 × 2 and minority 0.25 × 2, 0.08 × 2, 0.07."]}, "run_times": {"relaxation_and_ground_state": ["The learned potential PET-OMat, first guess at the structure, which DFT may not use (9 atoms): 8 s on 4 vCPUs (AMD EPYC).", "Our DFT code, r²SCAN+U+rVV10 single point, 5 runs (spin-polarised): from 14 s (9 atoms, 4×4×4 k-mesh) to 34 s (18 atoms, 32 k-points, light settings) on 4 vCPUs, summing to 2.0 min.", "Our DFT code, r²SCAN+U+rVV10 single point, 4 runs (18 atoms, 32 k-points, spin-polarised, light settings): 10 to 22 s each on 16 vCPUs (Intel Xeon), summing to 60 s.", "Our DFT code, r²SCAN+U+rVV10 relaxation, 4 runs (spin-polarised): from 14 s (9 atoms, 192 k-points, 2 steps) to 41 s (18 atoms, 96 k-points, 3 steps) on 16 vCPUs (Intel Xeon), summing to 2.0 min.", "Our DFT code, r²SCAN+U+rVV10 single point (9 atoms, 4×4×4 k-mesh, light settings): 36 s on 4 vCPUs (Intel Xeon).", "Our DFT code, r²SCAN+U+rVV10 single point with band energies, 4 runs (18 atoms, spin-polarised): from 18 s (32 k-points, bands at 11 k-points) to 44 s (96 k-points, bands at 40 k-points) on 16 vCPUs (Intel Xeon), summing to 2.4 min.", "Our DFT code, r²SCAN+U+rVV10+SOC single point with band energies (18 atoms, 32 k-points, bands at 11 k-points): 35 s on 16 vCPUs (Intel Xeon).", "Together these used 1.8 vCPU-hours."]}}